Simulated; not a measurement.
{"formula": "Sc3IrAg2", "space_group": "Cmmm", "property": "surface energy and work function", "of": {"face": "(1 0 0)", "termination": "Sc3IrAg2, with Sc3IrAg2 at 2.35 Å beneath it as cut"}, "method": {"name": "r²SCAN on a slab", "program": "dft", "known_error": "In our r²SCAN tests, work functions were 0.2 eV too low on average and up to 0.7 (37 faces of 16 crystals), and five elements' mean surface energies within 21% of measurement; compounds' are untested."}, "notes": ["The surface stress is rough: in our test on one face of a metal, it went from 0.8 to 1.9 N/m with the mesh and the thickness.", "The cut breaks 16.7 Sc–Ag (2.85 to 2.98 Å), 12.5 Sc–Sc (3.22 to 3.36 Å), 8.3 Sc–Ir (2.83 Å), 6.3 Ag–Ag (3.31 Å) and 4.2 Ir–Ag (3.30 Å) bonds per nm², for the two new faces together.", "The slab is bare and stoichiometric. A learned potential (PET-OMat) chose its cut and starting positions, from which r²SCAN relaxed it. A reconstruction may have been missed, and no other thickness was tried.", "The values leave out spin–orbit coupling."], "structure": {"cell": {"a": 4.69, "b": 14.042, "c": 6.826}, "sites": [["Sc", "4k", 0, 0, 0.2366], ["Sc", "8n", 0, 0.3285, 0.2317], ["Ir", "4i", 0, 0.1649, 0], ["Ag", "2b", 0.5, 0, 0], ["Ag", "2c", 0.5, 0, 0.5], ["Ag", "4j", 0, 0.1666, 0.5]], "relaxed_in": "r²SCAN", "starting_structure": "a calculated one from the Alexandria database", "slab": {"atoms": 60, "thickness_A": 11.7, "surface_cell": {"a": 6.83, "b": 14.04, "gamma": 90.0}}}, "values": {"surface_energy_J_per_m2": 1.25, "work_function_eV": 3.58, "tensile_surface_stress_averaged_over_directions_N_per_m": 1.1, "outer_atoms_move_out_from_slab_middle_A": {"Ag": {"least": -0.21, "greatest": 0.1}, "Ir": -0.31, "Sc": {"least": -0.05, "greatest": 0.14}}}, "ground_state": {"method": "r²SCAN", "program": "dft", "energy_above_hull_meV_per_atom": 9, "magnetic_order": "none"}, "run_times": {"this_property": ["The learned potential PET-OMat, first guess at the structure, which DFT may not use (12 atoms): 11 s on 4 vCPUs (AMD EPYC).", "The learned potential PET-OMat, screening and relaxations of candidate slabs, 3 runs (at most 112 atoms): from 30 s (1 face) to 4.8 min (14 faces) on 16 vCPUs (AMD EPYC), summing to 6.2 min.", "r²SCAN relaxation in a fixed cell, 3 runs (cell with vacuum): from 17 s (24 atoms, 48 k-points, 4 steps) to 81 s (60 atoms, 18 k-points, 4 steps) on 16 vCPUs, summing to 2.1 min.", "r²SCAN single point, 6 runs: from 18 s (24 atoms, 96 k-points, cell with vacuum) to 2.5 min (12 atoms, 896 k-points) on 16 vCPUs, summing to 6.0 min.", "Together these used 3.8 vCPU-hours.", "These runs were for 3 cuts of its faces together."]}}